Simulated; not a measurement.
{"step": "SiHI3* → SiHI2* + I*", "face": "CsCl-type RuSi(110)", "about": "Part of a network of reactions for the thermal atomic layer deposition of RuSi on itself. The slab was cut from the crystal at rev-vdW-DF2's lattice (a = 2.931 Å), and is 6.3 Å thick, with its lowest 50% of atoms held and Ru and Si outermost. In rev-vdW-DF2 it had the lowest surface energy of 8 endings of 5 low-index faces that aren't polar, each in its smallest cell, at chemical potentials midway between those of the film's equilibria with its two neighbouring solids. In rev-vdW-DF2's tests of this slab with Cl, CO and an adatom, a finer k-mesh than the energies' moved an energy of adsorption by up to 0.03 eV (1.5%), a wider cell (where the site was the same) by 0.02 eV (1.1%), and more held layers by 0.04 eV (2.2%), where the percentages are of those energies' mean size. The film is taken to be this form of the crystal, though it may grow in another, or be amorphous.", "method": "Plane-wave PAW DFT in our DFT code. rev-vdW-DF2 made the structures and vibrations, from starts that learned potentials proposed, and r²SCAN+rVV10, optB88-vdW and RPBE are single points on those structures. optB88-vdW is close kin to rev-vdW-DF2, so their agreement shows little, and RPBE has no dispersion, so it binds large fragments too weakly. A star marks what is adsorbed. Each fragment is alone in its cell on a clean face, where a film that grows is crowded and rough. Energies are electronic, with no zero-point energy unless they say so. The slab is Ru32Si32, with its lowest 32 atoms held, in a cell of 0.97 nm² by 25 Å, with a dipole correction. Its k-mesh is 2×2 shifted for structures and 3×3 for energies, which are extrapolated from a Gaussian smearing of 0.2 eV. Each energy had a search for lower electronic states. rev-vdW-DF2's also tested for a magnet, and the other methods have spin only where it found one. Wavenumbers are with the slab held still, so by the reduced mass the stretch of a bond to one of its atoms is too low, by up to about half where that atom is much the lighter. Reactants and products are each at their lowest found, and apart, from runs that aren't among those timed here. For a metal complex that any cycle doses, a whole silane, H2, O2, O3 and N2O, that is only among the forms in which it lands from the gas. Free molecules and solids were relaxed in rev-vdW-DF2 too, in cells and meshes of their own, and each method has one cutoff for them and the slab. Atoms count as bonded within 1.22 times the sum of their covalent radii plus 0.1 Å, and hollows of different stacking aren't told apart.", "search": "The learned potential PET-MAD began 18 scans and 40 guesses with the bonds half made, and refined the lowest, which it also tried at 24 other places. Another learned potential climbed from 32 copies of the lowest tops. DFT tried 2 of the lowest paths, and a lower one may exist. Moves between sites and conformers are taken to be faster than the step. One calculator jumped between all these structures, which is the likely cause of any warning on its trajectory's energy.", "known_errors": ["Against 15 barriers of small molecules on Ru, Rh, Ir and NiAl, derived from measurements (three are those of functionals that match molecular beams, one of them RPBE), the mean absolute error was 0.41 eV (46% of the mean size) in rev-vdW-DF2, 0.50 (55%) in r²SCAN+rVV10, 0.35 (39%) in optB88-vdW and 0.16 (18%) in RPBE. On average rev-vdW-DF2 put the 7 from the gas 0.56 eV (77%) too low, the 5 splittings on the surface 0.29 eV (31%) too low and the 3 recombinations 0.28 eV (22%) too high. In rev-vdW-DF2, 29 differences between them of over 0.2 eV (0.87 on average) were 58% off, and 86% had the right sign. So rev-vdW-DF2 missed our pass mark (0.2 eV and 25%, with differences under 50% off and 85% right in sign). RPBE met it. Trends between faces are barely tested. No measured case had a halogen, a precursor or a large ligand, or was on Mo or a silicide.", "A random 162 steps were searched again on PET-MAD alone, about three times as hard and from another seed. In rev-vdW-DF2 its top was over 0.1 eV lower (about 14% of a typical barrier) in 24, and that much higher in 11. Only 10 of the lower ones were converged saddles that lead to the products, and those were at most 0.5 eV lower.", "As a test of the program alone, VASP made r²SCAN+rVV10 single points on the same structures for 1099 steps of smaller fragments without spin. Its barriers differed from our DFT code's by a mean 0.004 eV (0.6% of their mean size), and by at most 0.03."], "outcome": "The top is a saddle that was converged on DFT's forces, with a negative curvature along its mode. DFT relaxations from its two sides gave the structures before and after it. Those could stop at 0.05 eV/Å, so either may be a shelf and no true minimum. It's the highest point of a path of several stages, not all of which DFT followed. The reactants are still whole on both sides of this saddle, so it only changes how they're bound. ", "top_above_the_reactants_eV": {"rev-vdW-DF2": 0.06, "r²SCAN+rVV10": 0.07, "optB88-vdW": 0.09, "RPBE": 0.22, "range": "0.16 eV, 145% of their mean size (0.03 eV without RPBE)"}, "top_above_the_free_molecule_eV": {"rev-vdW-DF2": -1.08, "r²SCAN+rVV10": -1.18, "optB88-vdW": -1.06, "RPBE": 0.46, "range": "1.64 eV, 174% of their mean size (0.12 eV without RPBE)", "signs": "differ, but only by RPBE's"}, "reaction_energy_eV": {"rev-vdW-DF2": -1.95, "r²SCAN+rVV10": -1.98, "optB88-vdW": -1.83, "RPBE": -1.68, "range": "0.30 eV, 16% of their mean size (0.15 eV without RPBE)", "signs": "agree"}, "rates": {"about": "By transition-state theory, at kT/h over the highest in free energy of the top and the two sides, with no tunnelling, diffusion or count of equivalent paths. Where two fragments meet, a constant is per site, and is to be multiplied by both coverages. The adsorbate's atoms vibrate harmonically on a rigid slab, with imaginary modes and those under 50 cm⁻¹ raised to that, which understates the entropy of what is loosely bound.", "°C": [200, 300, 400], "forward": {"rev-vdW-DF2_zero_point_change_to_the_top_eV": -0.01, "rev-vdW-DF2_prefactor_over_the_top_at_300_°C_per_s": "2.0e+12", "log10_rate_constant_per_s": {"rev-vdW-DF2": [11.7, 11.8, 11.9], "r²SCAN+rVV10": [11.6, 11.8, 11.9], "optB88-vdW": [11.5, 11.7, 11.8], "RPBE": [10.1, 10.5, 10.8], "range": [1.6, 1.3, 1.1], "range_without_RPBE": [0.2, 0.1, 0.1]}}, "backward": {"rev-vdW-DF2_zero_point_change_to_the_top_eV": 0.0, "rev-vdW-DF2_prefactor_over_the_top_at_300_°C_per_s": "2.2e+12", "log10_rate_constant_per_s": {"rev-vdW-DF2": [-9.1, -5.3, -2.7], "r²SCAN+rVV10": [-9.5, -5.7, -3.0], "optB88-vdW": [-8.0, -4.5, -2.0], "RPBE": [-7.8, -4.3, -1.8], "range": [1.7, 1.4, 1.2], "range_without_RPBE": [1.5, 1.2, 1.0]}}, "from_the_gas": {"about": "Of an ideal gas that is trapped at every collision, and then either leaves or takes this step, on 15 sites a nm².", "collisions_per_site_and_s_at_10_Pa": [4000.0, 3600.0, 3300.0], "log10_chance_per_collision": {"rev-vdW-DF2": [0.0, 0.0, 0.0], "r²SCAN+rVV10": [0.0, 0.0, 0.0], "optB88-vdW": [0.0, 0.0, 0.0], "RPBE": [-10.6, -9.6, -8.8], "range": [10.6, 9.6, 8.8], "range_without_RPBE": [0.0, 0.0, 0.0]}}}, "in_rev-vdW-DF2": {"apart": {"SiHI3*": "I to 1 Ru (×2)", "I*": "I to 2 Ru", "SiHI2*": "I to 1 Ru (×2); Si to 1 Ru"}, "along_the_path": {"before": {"eV_against_the_top_on_the_structures_mesh": -0.08, "parting_I1–Si2_Å": 2.51, "bonded": "I to 1 Ru (×2)"}, "top": {"eV_against_the_top_on_the_structures_mesh": 0.0, "parting_I1–Si2_Å": 2.53, "bonded": "I to 1 Ru (×2)"}, "after": {"eV_against_the_top_on_the_structures_mesh": -0.87, "parting_I1–Si2_Å": 2.84, "bonded": "I to 1 Ru (×3); Si to 1 Si"}}, "at_the_top": {"bonds_to_the_slab_Å": {"I1–Ru(s)": [2.82], "I5–Ru(s)": [2.81]}, "own_bonds_Å": {"I1–Si2": 2.53, "Si2–H3": 1.49, "Si2–I4": 2.48, "Si2–I5": 2.51}, "bader_charge_e": 0.12, "bader_charges_e": {"I1": -0.27, "Si2": 1.64, "H3": -0.6, "I4": -0.37, "I5": -0.28}, "work_function_eV": {"clean": 5.14, "with_it": 4.03}, "d_band_centre_of_the_bonded_atoms_when_clean_eV": -1.33, "largest_move_of_a_slab_atom_Å": 0.12, "wavenumbers_cm-1": "18i 25 28 35 61 67 77 80 102 223 307 336 560 622 2125", "structure_Å": "I1 0.00 0.00 2.74; Si2 2.05 1.18 3.64; H3 1.92 1.24 5.13; I4 4.23 0.14 3.10; I5 1.99 3.49 2.67; Ru(s) -0.01 0.46 -0.04; Ru(s) 1.74 2.86 -0.05"}}, "notes": ["SiHI3* is taken as it lands from the gas, with no full bond from its Si to the slab. A form with one may be much lower, and may be the one in which it lands on another face.", "In RPBE the reactant lies above the free molecule at this structure, so that method's rates here mean little."], "doubts": ["Some of these results are doubtful; see the notes after them."], "notes_on_the_results": {"doubts": ["On PET-MAD the molecule broke as it landed in 56 of 112 tries, so it probably also has a faster way to split than this one."]}, "run_times": ["a search for a fragment's poses with the learned potential PET-MAD (69 atoms): 445 s on 16 vCPUs (Intel Xeon).", "a search for a step's saddles with the learned potential PET-MAD (69 atoms): 693 s on 16 vCPUs (AMD EPYC).", "rev-vdW-DF2 search for a saddle and its ends in our DFT code, with the learned potential PET-MAD choosing the steps (69 atoms): 1,255 s on 16 vCPUs (AMD EPYC).", "rev-vdW-DF2 relaxation of a slab in our DFT code (64 atoms): 22 s on 16 vCPUs (AMD EPYC).", "rev-vdW-DF2 single point on a slab in our DFT code, with a search for lower electronic states, 3 runs (64 to 69 atoms): 13 to 178 s each on 16 vCPUs (AMD EPYC).", "r²SCAN+rVV10 single point on a slab in our DFT code, with a search for lower electronic states, 2 runs (64 to 69 atoms): 79 to 333 s each on 16 vCPUs (AMD EPYC, Intel Xeon).", "optB88-vdW single point on a slab in our DFT code, with a search for lower electronic states, 2 runs (64 to 69 atoms): 22 to 71 s each on 16 vCPUs (AMD EPYC).", "RPBE single point on a slab in our DFT code, with a search for lower electronic states, 2 runs (64 to 69 atoms): 19 to 22 s each on 16 vCPUs (AMD EPYC).", "searches for saddles and their ends with a learned potential, and not DFT (69 atoms): 22 s on one shared H100.", "rev-vdW-DF2 force constants of an adsorbate by finite differences in our DFT code (69 atoms): 701 s on 16 vCPUs (Intel Xeon)."]}